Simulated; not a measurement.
{"formula": "Ta2VIr", "space_group": "Fm-3m", "property": "plasma frequency and Fermi velocity", "method": {"name": "r²SCAN", "program": "The DFT code and BoltzTraP2 26.3.1", "known_error": "In our tests on 28 metals, its plasma frequencies missed the measured ones by 13% in the median and were mostly too high, most of all in the magnets Fe and FeSn, at 1.7 and 2.6 times the measured."}, "notes": ["BoltzTraP2 interpolated the bands from 286 irreducible k-points. The sums over the Fermi surface are at 300 K, without spin–orbit coupling. The plasma frequency is Drude's, unscreened. All electrons are taken to have one mean free path λ, which isn't calculated. Correlations that make electrons heavier are left out."], "values": {"plasma_frequency_eV": 2.73, "rms_fermi_velocity_1e5_m_per_s": 4.42, "resistivity_times_mean_free_path_1e-16_ohm_m2": 32.1}, "structure": {"cell": {"a": 6.307}, "sites": [["Ta", "8c", 0.25, 0.25, 0.25], ["V", "4a", 0, 0, 0], ["Ir", "4b", 0.5, 0.5, 0.5]], "relaxed_in": "r²SCAN", "starting_structure": "a calculated one from the Materials Project"}, "ground_state": {"method": "r²SCAN", "program": "dft", "energy_above_hull_meV_per_atom": 114, "magnetic_order": "none"}, "notes_on_the_results": {"notes": ["On their own k-mesh, these sums have 0.23 states per eV and atom at the Fermi level.", "The remaining notes are on the crystal's structure and ground state.", "Spin–orbit coupling takes the ground state's density of states at the Fermi level from 0.28 to 0.17 per eV per atom."]}, "run_times": {"this_property": ["r²SCAN single point with band energies, 5 runs (4 atoms, 9×9×9 k-mesh): from 6 s (bands at 56 k-points) to 10 s (bands at 320 k-points) on 4 vCPUs (AMD EPYC), summing to 40 s.", "BoltzTraP2, band interpolation and Boltzmann transport, 3 runs (4 atoms, 5 bands): from 8 s (56 irreducible k-points) to 10 s (286 irreducible k-points) on 4 vCPUs (AMD EPYC), summing to 27 s.", "Together these used 4.5 vCPU-minutes."]}}